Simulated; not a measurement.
{"formula": "Pb4AtBr7", "space_group": "P3m1", "property": "spin–orbit splittings at the band edges", "method": {"name": "r²SCAN with spin–orbit coupling", "program": "dft", "known_error": "In our tests on 11 semiconductors with no atom heavier than tellurium, r²SCAN's split-off energies were typically 5% under the measured ones (in Carrier and Wei, arXiv:cond-mat/0403409), while its gaps are usually too narrow, and its spin splittings have had only one test against measurement (Sakano et al., arXiv:1205.3005)."}, "notes": ["The bands, and so the gap, were made self-consistent with spin–orbit coupling, with no atom moved.", "The remaining notes are on the crystal's structure and ground state.", "Nearly all the compounds of At from which the hull is built are copies of like elements' compounds, so a missing competing phase is likelier than usual.", "Spin–orbit coupling, left out unless a result names it, is strong in At. In our r²SCAN tests it raised four astatides' formation energies by 0.2 eV per At atom, lowered KAtF₄'s by as much, and narrowed the astatides' gaps by up to 0.9 eV.", "Without spin–orbit coupling, the gap in r²SCAN+rVV10 of a halide of Tl or Pb is typically about 10% too narrow.", "With spin–orbit coupling a gap in r²SCAN+rVV10 is usually too narrow, so it needn't be nearer the real one than the gap without."], "caution": "The crystal's structure or ground state is in some doubt; see the notes after the results.", "structure": {"cell": {"a": 4.443, "c": 25.43}, "sites": [["Pb", "1a", 0, 0, 0], ["Pb", "1a", 0, 0, 0.2441], ["Pb", "1b", "1/3", "2/3", 0.4864], ["Pb", "1b", "1/3", "2/3", 0.7569], ["At", "1c", "2/3", "1/3", 0.5674], ["Br", "1a", 0, 0, 0.4219], ["Br", "1a", 0, 0, 0.6917], ["Br", "1b", "1/3", "2/3", 0.179], ["Br", "1b", "1/3", "2/3", 0.935], ["Br", "1c", "2/3", "1/3", 0.0644], ["Br", "1c", "2/3", "1/3", 0.3082], ["Br", "1c", "2/3", "1/3", 0.821]], "relaxed_in": "r²SCAN+rVV10", "starting_structure": "a guess, made by putting other elements into another crystal's structure, with its cell estimated from like compounds, by learned potentials and a fit to DFT's volumes"}, "values": {"r²SCAN_gap_without_the_coupling_eV": 2.33, "r²SCAN_gap_with_the_coupling_eV": 1.02, "valence_top_at": "Γ", "conduction_bottom_at": "Γ", "valence_spin_splitting_meV": 0, "valence_spin_splitting_coefficient_α_eV_Å": "under 0.05", "conduction_spin_splitting_meV": 0, "conduction_spin_splitting_coefficient_α_eV_Å": 0.08}, "ground_state": {"method": "r²SCAN+rVV10", "program": "dft", "energy_above_hull_meV_per_atom": 38, "magnetic_order": "none"}, "notes_on_the_results": {"notes": ["Without the coupling, the conduction edge at Γ has three levels within 344 meV. With it, the second pair of levels there lies 177 meV higher than the first, and the third 414 meV higher. The closest fit to one threefold level has a split-off energy of 174 meV. That doesn't count as a value, since levels so far apart may be unrelated, and fit by chance.", "Without the coupling, the valence edge isn't a threefold level that lies clear of the other bands, so it gets no split-off energy.", "Spins at the valence edge: the band's two branches lie within 1 meV of each other. Near A they have no splitting that is linear in k, or one with a coefficient under 0.05 eV Å.", "Spins at the conduction edge: the band's two branches lie within 1 meV of each other. Near Γ they part by 2αk, with a linear coefficient α of 0.08 eV Å across [0 0 1] and next to nothing along it. The spins circle round the point at right angles to k, in Rashba's pattern. Their component along any one axis makes up at most 50% of their squared length, with each direction of k weighted by its splitting squared. Rashba's pattern makes up 100% of the spins' squared length, with the same weights.", "The remaining notes are on the crystal's structure and ground state.", "The crystal's relaxation moved far from the starting structure."]}, "run_times": {"this_property": ["r²SCAN single point, 2 runs (12 atoms): 15 s (25 k-points) and 41 s (144 k-points) on 4 vCPUs (Intel Xeon).", "r²SCAN single point with band energies (12 atoms, 25 k-points, bands at 51 k-points): 20 s on 16 vCPUs (Intel Xeon).", "r²SCAN single point with band energies, 5 runs (12 atoms, 25 k-points): from 20 s (bands at 6 k-points) to 34 s (bands at 31 k-points) on 4 vCPUs (Intel Xeon), summing to 2.4 min.", "r²SCAN+SOC single point with band energies (12 atoms, 25 k-points, with a search for the band edges over many further k-points): 4.9 min on 16 vCPUs (Intel Xeon).", "Together these used 97 vCPU-minutes."]}}